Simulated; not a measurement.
{"formula": "Pd2PtCu5", "space_group": "I4/mmm", "property": "optical response and colour of a metal", "method": {"name": "r²SCAN", "program": "dft", "known_error": "In our tests on 21 metals, its reflectance near 633 nm missed the measured one by 4 percentage points in the median, but by 19 to 28 in copper, TiN and AuAl₂, and in an earlier test by 38 in VN."}, "notes": ["The spectrum is that of independent particles, without local fields or spin–orbit coupling. The free electrons' damping isn't calculated, but taken as 0.1 eV. The transitions between bands are smeared by 0.1 eV, and their lifetimes, which would smooth peaks and dips, are left out.", "A reflectance is a flat surface's at normal incidence, and the colour is that of its mirror reflection in daylight. They and ε are means over polarisations. The film is free-standing and has that mean ε, and the sunlight is AM1.5G. The sphere is far smaller than the wavelength, and a value for a range is a mean over photon energy.", "r²SCAN puts the filled d bands of Cu too high, so any transitions from them begin too low, in a true metal by some tenths of an eV.", "The lowest plasmon is taken as the first energy at which ε₁ rises through zero with an ε₂ under 2, or under 5 if that zero is sharp."], "values": {"unscreened_plasma_energy_of_free_electrons_eV": 5.3, "least_unscreened_plasma_energy_over_polarisations_eV": 5.11, "polarisation_of_plasmon_and_onset": "none, as they are those of the mean ε", "lowest_plasmon_eV": null, "interband_onset_eV": null, "reflectance_percent": {"450 nm": 57, "550 nm": 62, "633 nm": 66, "650 nm": 67}, "permittivity_at_633_nm": {"ε1": -11, "ε2": 17}, "interband_ε2": {"0.5 eV": 103, "0.75 eV": 56, "1 eV": 40, "1.25 eV": 29, "1.5 eV": 24, "2 eV": 17, "3 eV": 10, "5 eV": 5.2}, "plasmonic_quality_−ε1/ε2_at_633_nm": 0.61, "colour_CIELAB": {"L*": 83, "a*": 1, "b*": 5, "C*": 5}, "sunlight_absorbed_by_an_opaque_piece_percent": 31, "daylight_through_a_10_nm_film_percent": 27, "width_of_hyperbolic_range_eV": 0.0, "absorption_of_a_small_sphere_in_water_um2_per_um3": {"400 to 700 nm": 19, "700 to 1350 nm": 4.1}, "mean_interband_ε2_from_800_to_2500_nm": 47}, "structure": {"cell": {"a": 3.823, "c": 14.113}, "sites": [["Pd", "4e", 0, 0, 0.2497], ["Pt", "2a", 0, 0, 0], ["Cu", "2b", 0, 0, 0.5], ["Cu", "8g", 0, 0.5, 0.1224]], "relaxed_in": "r²SCAN", "starting_structure": "a calculated one from the Alexandria database"}, "ground_state": {"method": "r²SCAN", "program": "dft", "energy_above_hull_meV_per_atom": 10, "magnetic_order": "none"}, "notes_on_the_results": {"notes": ["The free electrons' plasma energy is 5.30 eV (5.4 across c and 5.1 along c). The mean ε₁ first rises through zero at 7.53 eV, but with an ε₂ of 2.8 that is too damped to count as a plasmon. With such a loss a zero counts only if its width is under a fifth of its energy, and this one's width is 5.96 eV. The mean ε has no plasmon up to 24 eV.", "The mean ε₂ of the transitions between bands is already over 1 at 0.3 eV, the lowest energy that is looked at, so no onset is given.", "The absorption of a small sphere of it in water has no strong, clear peak between 0.5 and 5 eV, but rises to 79 μm² per μm³ by 5 eV. The sphere's plasmon needs ε₁ near −3.5 and a small ε₂.", "From 7.35 eV to 7.61 eV, ε₁ is negative for one polarisation and positive for another. But to count as hyperbolic it has to be larger in size than ε₂ in both, and no such range is 0.05 eV wide. Within that stretch it comes nearest at 7.48 eV, where ε is −0.12 + 2.8i across c and 0.12 + 2.8i along c."]}, "run_times": {"this_property": ["r²SCAN single point with independent-particle optics (8 atoms, 576 k-points, 124 bands, k·p interpolation between the k-points): 92 s on 4 vCPUs (AMD EPYC)."]}}